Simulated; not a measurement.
{"material": "P6₃/m Nb₃S₄(10-10) on I4/mcm Cr₅B₃(101)", "family": "joints between two conductors", "design": {"substrate": "Cr5B3", "film": "Nb3S4", "fit": 1}, "method": "One abrupt interface between two stoichiometric slabs in vacuum, at 0 K, with the film strained to the substrate. Indices are on the axes of each space group's standard setting. Each crystal was relaxed beforehand in r²SCAN+rVV10 in VASP. The learned potential PET-MAD ranked its faces and endings, and with D3 chose the arrangement, and but for magnetic metals and some other magnets set the film's thinning and inner displacements and each slab's far face, which DFT holds as they are. r²SCAN+rVV10 in our DFT code (PAW, 480 eV, dipole correction) relaxed up to 6 Å on each side of the interface, and the same atoms of each slab alone, for up to three pairs of endings. The values are those of the pair with the highest work of separation less the cost of its two cuts, which is the potential's less what the bare slabs gain in DFT.", "check_against_measurements": {"summary": "The works were compared with published values for 30 pairs. The 6 pairs of solid elements, whose values rest on estimated surface energies, were 0.27 J/m² off (root mean square), but the 24 of a metal on a carbide, nitride or boride, mostly measured as liquid drops and then raised by 28% (the median by which the solid metals' calculated surface energies exceed their liquids' measured surface tensions), were 1.3 J/m² too high on average, and their differences hardly beat predicting none (1.15 against 1.26 J/m²). The work functions of 41 faces, nearly all of elements, were 0.31 eV off, and 0.11 eV too low on average. Works between other compounds, and the distance, are unchecked. About a fifth of the library was added after this comparison: most of its magnets, ordered alloys and semimetals, every crystal of over 24 atoms, and those with Pr, Nd or a noble gas.", "properties": {"work of separation": {"bar": "missed, with an error in a change of 1.18 J/m², against a bar of 0.45 and 1.44 for predicting no change", "least_change_taken_as_resolved": "1.45 J/m²"}, "contact potential": {"bar": "missed, with an error in a change of 0.41 eV, against a bar of 0.30 and 0.82 for predicting no change", "least_change_taken_as_resolved": "0.45 eV"}}}, "warnings": ["Nothing tests how far the two crystals would react in time, or whether this interface could be grown. Other faces, endings or oxygen contents can give very different values."], "caution": "Some of these results are doubtful; see the notes after them.", "substrate": {"formula": "Cr5B3", "space_group": "I4/mcm", "lattice_lengths_A": [5.404, 5.404, 9.836], "face": "(101)", "cells_in_the_ending": 1, "outer_planes_before_relaxing": "B, Cr at 0.3 Å, B at 0.6 Å, Cr₃ at 1.2 Å", "on_the_relaxed_bare_face": "each element's outermost atom lies at a depth of 0.0 Å for B and 0.2 Å for Cr", "bare_work_function_eV": 4.86}, "film": {"formula": "Nb3S4", "space_group": "P6_3/m", "lattice_lengths_A": [9.586, 9.586, 3.385], "face": "(10-10)", "cells_in_the_ending": 1, "outer_planes_before_relaxing": "Nb, S at 0.5 Å, S at 1.4 Å, Nb at 1.9 Å", "on_the_relaxed_bare_face": "each element's outermost atom lies at a depth of 0.0 Å for Nb and 0.2 Å for S", "note": "The lattice lengths are the unstrained crystal's, and the bare levels the strained film's.", "bare_work_function_eV": 3.55}, "fit": "3 cells of Nb₃S₄(10-10) on 3 of Cr₅B₃(101), with [0001] along [1-3-1], in 91.0 Å² and 204 atoms; the film is strained by −2.3% and −4.4% in the plane and +2.9% along its normal", "values": {"work_of_separation_J_per_m2": 2.64, "shortest_distance_across_A": 2.0, "contact_potential_eV": -1.31}, "standard_errors": {"work_of_separation_J_per_m2": 0.03, "contact_potential_eV": 0.16, "shortest_distance_across_A": 0.12}, "definitions": {"work_of_separation_J_per_m2": "The energy to part the interface into two relaxed slabs, with the film still strained.", "shortest_distance_across_A": "The shortest distance between an atom of the substrate and one of the film.", "contact_potential_eV": "The film's work function less the substrate's, on the bare faces that join.", "standard_errors": "Rough allowances for tied endings, a field in a slab, charge in r²SCAN's bands or a semimetal's gap on the k-mesh. They aren't statistical, and leave out the method's own error."}, "search": ["the learned potential PET-MAD, with D3's dispersion, relaxed 120 placings of 6 pairs of endings, and has a work of separation of 3.03 J/m² for this one", "Cr₅B₃ ends, before relaxing and in one cell of its face, in B, Cr at 0.3 Å, B at 0.6 Å, Cr₃ at 1.2 Å", "Nb₃S₄ ends, before relaxing and in one cell of its face, in Nb, S at 0.5 Å, S at 1.4 Å, Nb at 1.9 Å"], "other_endings": ["in the same DFT with Cr₅B₃ ending in Cr, B at 0.3 Å, Cr₃ at 0.9 Å, B at 1.4 Å, which ranks 0.05 J/m² behind: contact potential −0.98 eV and work of separation 2.58 J/m², with a bare work function of 4.53 eV for Cr₅B₃ and S–Cr nearest across (its joined cell's furthest atom, of Nb, moved 0.55 Å)", "in the same DFT with Cr₅B₃ ending in B, Cr₃ at 0.6 Å, B at 1.1 Å, Cr at 1.4 Å, which ranks 0.07 J/m² behind: contact potential −1.37 eV and work of separation 2.58 J/m², with a bare work function of 4.92 eV for Cr₅B₃ and S–B nearest across (its joined cell's furthest atom, of Nb, moved 0.75 Å)", "another pair of endings ties with the first, in this ranking or in the potential's alone, so its values could have come first"], "bonding": "shortest distance across 2.00 Å (S–B, the film's atom first); contacts within 1.17 times their covalent radii and 0.7 Å of both atoms' shortest: S–B 2.2 per nm² at 2.00–2.03 Å, Nb–B 8.8 per nm² at 2.24–2.88 Å, S–Cr 5.5 per nm² at 2.34–2.79 Å, Nb–Cr 11.0 per nm² at 2.43–3.10 Å", "structure": {"cell_A": [[8.107, 5.611, 0.0], [-8.107, 5.611, 0.0], [0.0, 0.0, 40.96]], "symbols": "Cr B Cr Cr Cr B Cr B Cr B Cr Cr Cr B Cr B Cr B Cr Cr Cr B Cr B Cr B Cr Cr Cr B Cr B Cr B Cr Cr Cr B Cr B Cr B Cr Cr Cr B Cr B Cr B Cr Cr Cr B Cr B Cr B Cr Cr Cr B Cr B Cr B Cr Cr Cr B Cr B Cr B Cr Cr Cr B Cr B Cr B Cr Cr Cr B Cr B Cr B Cr Cr Cr B Cr B Cr B Cr Cr Cr B Cr B Cr B Cr Cr Cr B Cr B Cr B Cr Cr Cr B Cr B S S S Nb Nb Nb Nb S S S Nb S S Nb S S S Nb Nb Nb Nb S S S Nb S S Nb S S S Nb Nb Nb Nb S S S Nb S S Nb S S S Nb Nb Nb Nb S S S Nb S S Nb S S S Nb Nb Nb Nb S S S Nb S S Nb S S S Nb Nb Nb Nb S S S Nb S S Nb", "substrate_atoms": 120, "positions_from_the_learned_potential_A": [[-0.96, 8.26, 6.63], [-4.76, 4.44, 6.72], [1.88, 8.61, 7.33], [-0.05, 10.2, 7.33], [0.95, 6.46, 7.51], [-6.08, 5.1, 7.6], [-1.78, 6.93, 8.14], [0.03, 8.2, 8.51], [-4.48, 3.94, 8.82], [2.09, 5.73, 9.09], [0.96, 9.96, 9.5], [0.0, 6.03, 9.61], [1.79, 7.75, 9.79], [-2.05, 6.34, 10.19], [-0.92, 8.15, 10.51], [-5.4, 3.88, 10.83], [-3.62, 5.21, 11.15], [0.64, 7.01, 11.45], [-0.93, 5.61, 11.89], [2.7, 7.32, 12.01], [0.93, 9.03, 12.13], [-0.64, 7.63, 12.57], [-4.49, 3.82, 12.87], [-0.0, 10.77, 13.2], [0.93, 6.49, 13.51], [2.06, 8.3, 13.82], [-1.77, 6.91, 14.19], [0.01, 8.63, 14.36], [-6.35, 4.7, 14.52], [3.33, 8.91, 14.94], [-3.66, 5.08, 15.18], [0.07, 6.42, 15.57], [1.77, 7.78, 15.87], [0.64, 9.59, 16.28], [-0.96, 8.19, 16.52], [-5.41, 4.36, 16.77], [-1.82, 6.05, 16.46], [-3.23, 4.66, 17.21], [1.15, 6.29, 17.65], [2.69, 7.85, 17.75], [1.74, 2.65, 6.63], [6.05, 4.44, 6.72], [-3.52, 8.61, 7.33], [2.65, 4.59, 7.33], [-4.45, 6.46, 7.51], [4.73, 5.1, 7.6], [0.92, 1.32, 8.14], [2.73, 2.59, 8.51], [-1.78, 9.55, 8.82], [-3.32, 5.73, 9.09], [3.66, 4.35, 9.5], [-5.4, 6.03, 9.61], [-3.62, 7.75, 9.79], [0.65, 0.73, 10.19], [1.78, 2.54, 10.51], [5.41, 3.88, 10.83], [7.19, 5.21, 11.15], [-4.77, 7.01, 11.45], [-6.33, 5.61, 11.89], [-2.7, 7.32, 12.01], [3.63, 3.42, 12.13], [2.06, 2.01, 12.57], [-1.78, 9.44, 12.86], [2.71, 5.16, 13.2], [-4.49, 6.49, 13.5], [-3.34, 8.31, 13.79], [0.92, 1.28, 14.26], [2.7, 3.03, 14.35], [4.47, 4.7, 14.52], [-2.08, 8.93, 14.9], [7.18, 5.09, 15.25], [-5.42, 6.4, 15.59], [-3.66, 7.76, 15.8], [3.37, 3.93, 16.29], [1.77, 2.55, 16.5], [5.44, 4.28, 16.77], [-7.24, 6.03, 16.87], [-0.65, 10.21, 17.33], [-4.31, 6.43, 17.52], [-2.65, 7.69, 17.58], [-3.66, 2.65, 6.63], [0.65, 4.44, 6.72], [-0.82, 3.0, 7.33], [-2.75, 4.59, 7.33], [6.36, 6.46, 7.51], [-0.68, 5.1, 7.6], [3.62, 6.93, 8.14], [-2.67, 2.59, 8.51], [0.92, 3.94, 8.82], [7.49, 5.73, 9.09], [-1.74, 4.35, 9.5], [5.41, 6.03, 9.61], [-0.91, 2.14, 9.79], [3.35, 6.34, 10.19], [-3.63, 2.54, 10.51], [0.0, 3.88, 10.83], [1.78, 5.21, 11.15], [6.04, 7.01, 11.45], [4.48, 5.61, 11.89], [-0.0, 1.71, 12.01], [-1.78, 3.42, 12.13], [4.77, 7.63, 12.57], [0.93, 3.82, 12.87], [-2.7, 5.15, 13.18], [6.32, 6.49, 13.52], [-0.64, 2.68, 13.82], [3.63, 6.9, 14.27], [-2.71, 2.99, 14.37], [-0.91, 4.69, 14.47], [0.63, 3.32, 14.94], [1.8, 5.1, 15.25], [5.39, 6.41, 15.59], [-0.95, 2.15, 15.9], [-2.03, 3.97, 16.18], [-3.61, 2.59, 16.62], [0.02, 4.32, 16.81], [3.59, 5.99, 16.84], [2.12, 4.46, 17.32], [6.41, 6.42, 17.52], [0.07, 2.27, 17.75], [-0.23, 9.45, 34.33], [0.11, 6.22, 34.13], [2.09, 3.4, 33.81], [2.46, 5.74, 33.4], [-1.95, 9.04, 32.66], [0.73, 8.13, 32.52], [1.71, 3.98, 31.36], [2.04, 6.39, 31.13], [4.16, 3.39, 31.04], [-0.97, 7.7, 30.82], [-2.18, 9.35, 29.2], [1.82, 3.86, 28.77], [-0.19, 9.35, 27.76], [3.81, 3.88, 27.32], [2.55, 5.58, 25.8], [5.53, 4.29, 25.46], [-0.49, 6.93, 25.27], [-0.14, 9.31, 25.08], [0.85, 5.17, 24.09], [3.49, 4.29, 23.87], [-0.91, 7.65, 22.92], [-0.59, 10.02, 22.73], [1.54, 7.03, 22.44], [1.76, 3.87, 22.17], [0.64, 5.59, 20.54], [-0.81, 7.64, 20.33], [2.62, 5.04, 19.14], [0.68, 8.67, 18.53], [-5.64, 5.71, 34.33], [2.81, 8.09, 34.13], [4.79, 5.27, 33.81], [5.16, 7.61, 33.4], [-7.35, 5.3, 32.66], [-4.67, 4.39, 32.52], [4.42, 5.85, 31.36], [-3.36, 2.65, 31.13], [6.86, 5.26, 31.04], [1.73, 9.57, 30.82], [-7.58, 5.6, 29.2], [4.52, 5.73, 28.77], [-5.59, 5.61, 27.76], [6.51, 5.75, 27.32], [5.26, 7.45, 25.8], [0.13, 0.55, 25.46], [2.21, 8.8, 25.27], [-5.54, 5.57, 25.08], [3.54, 7.02, 24.09], [6.17, 6.16, 23.87], [1.75, 9.51, 22.97], [-5.98, 6.26, 22.74], [-3.91, 3.27, 22.48], [4.45, 5.76, 22.13], [3.05, 7.23, 20.34], [1.84, 9.47, 20.48], [5.25, 7.55, 19.16], [-4.34, 3.96, 19.03], [-2.93, 7.58, 34.33], [-2.6, 4.35, 34.13], [-0.61, 1.53, 33.81], [-0.24, 3.87, 33.4], [-4.65, 7.17, 32.66], [-1.97, 6.26, 32.52], [-0.99, 2.11, 31.36], [-0.66, 4.52, 31.13], [1.46, 1.52, 31.04], [-3.67, 5.83, 30.82], [-4.88, 7.48, 29.2], [-0.88, 1.99, 28.77], [-2.89, 7.48, 27.76], [1.1, 2.0, 27.32], [-0.15, 3.71, 25.8], [2.83, 2.42, 25.46], [-3.19, 5.06, 25.27], [-2.84, 7.44, 25.08], [-1.88, 3.3, 24.08], [0.79, 2.43, 23.89], [-3.62, 5.76, 22.93], [-3.27, 8.13, 22.73], [-1.16, 5.19, 22.5], [-0.93, 2.01, 22.17], [-2.16, 3.75, 20.73], [-3.63, 5.86, 20.33], [-0.3, 3.75, 19.11], [-1.68, 5.89, 18.87]], "relaxed_positions_A": [[-0.96, 8.26, 6.63], [-4.76, 4.44, 6.72], [1.88, 8.61, 7.33], [-0.05, 10.2, 7.33], [0.95, 6.46, 7.51], [-6.08, 5.1, 7.6], [-1.78, 6.93, 8.14], [0.03, 8.2, 8.51], [-4.48, 3.94, 8.82], [2.09, 5.73, 9.09], [0.96, 9.96, 9.5], [0.0, 6.03, 9.61], [1.79, 7.75, 9.79], [-2.05, 6.34, 10.19], [-0.92, 8.15, 10.51], [-5.4, 3.88, 10.83], [-3.62, 5.21, 11.15], [0.64, 7.01, 11.45], [-0.93, 5.61, 11.89], [2.7, 7.32, 12.01], [0.93, 9.03, 12.13], [-0.64, 7.63, 12.57], [-4.49, 3.82, 12.88], [0.0, 10.78, 13.21], [0.93, 6.5, 13.51], [2.07, 8.3, 13.82], [-1.77, 6.92, 14.19], [0.0, 8.65, 14.37], [-6.33, 4.7, 14.53], [3.33, 8.91, 14.95], [-3.64, 5.08, 15.21], [0.06, 6.44, 15.57], [1.75, 7.8, 15.87], [0.66, 9.6, 16.33], [-0.94, 8.21, 16.56], [-5.39, 4.37, 16.77], [-1.84, 6.05, 16.46], [-3.19, 4.64, 17.27], [1.14, 6.27, 17.67], [2.69, 7.84, 17.73], [1.74, 2.65, 6.63], [6.05, 4.44, 6.72], [-3.52, 8.61, 7.33], [2.65, 4.59, 7.33], [-4.45, 6.46, 7.51], [4.73, 5.1, 7.6], [0.92, 1.32, 8.14], [2.73, 2.59, 8.51], [-1.78, 9.55, 8.82], [-3.32, 5.73, 9.09], [3.66, 4.35, 9.5], [-5.4, 6.03, 9.61], [-3.62, 7.75, 9.79], [0.65, 0.73, 10.19], [1.78, 2.54, 10.51], [5.41, 3.88, 10.83], [7.19, 5.21, 11.15], [-4.77, 7.01, 11.45], [-6.33, 5.61, 11.89], [-2.7, 7.32, 12.01], [3.63, 3.42, 12.13], [2.06, 2.01, 12.57], [-1.78, 9.44, 12.87], [2.71, 5.16, 13.21], [-4.5, 6.5, 13.51], [-3.34, 8.31, 13.8], [0.93, 1.29, 14.27], [2.7, 3.04, 14.37], [4.47, 4.7, 14.54], [-2.08, 8.93, 14.93], [7.18, 5.08, 15.28], [-5.42, 6.41, 15.61], [-3.66, 7.79, 15.82], [3.38, 3.92, 16.33], [1.74, 2.57, 16.49], [5.44, 4.29, 16.79], [-7.25, 6.05, 16.9], [-0.64, 10.22, 17.38], [-4.29, 6.39, 17.56], [-2.67, 7.72, 17.59], [-3.66, 2.65, 6.63], [0.65, 4.44, 6.72], [-0.82, 3.0, 7.33], [-2.75, 4.59, 7.33], [6.36, 6.46, 7.51], [-0.68, 5.1, 7.6], [3.62, 6.93, 8.14], [-2.67, 2.59, 8.51], [0.92, 3.94, 8.82], [7.49, 5.73, 9.09], [-1.74, 4.35, 9.5], [5.41, 6.03, 9.61], [-0.91, 2.14, 9.79], [3.35, 6.34, 10.19], [-3.63, 2.54, 10.51], [0.0, 3.88, 10.83], [1.78, 5.21, 11.15], [6.04, 7.01, 11.45], [4.48, 5.61, 11.89], [0.0, 1.71, 12.01], [-1.78, 3.42, 12.13], [4.77, 7.63, 12.57], [0.93, 3.82, 12.88], [-2.7, 5.16, 13.18], [6.32, 6.49, 13.52], [-0.64, 2.68, 13.82], [3.64, 6.91, 14.26], [-2.71, 3.0, 14.38], [-0.92, 4.7, 14.48], [0.62, 3.33, 14.94], [1.8, 5.11, 15.28], [5.38, 6.43, 15.6], [-0.94, 2.16, 15.91], [-2.02, 3.96, 16.22], [-3.62, 2.61, 16.61], [0.01, 4.34, 16.83], [3.57, 6.0, 16.84], [2.12, 4.45, 17.36], [6.41, 6.44, 17.54], [0.06, 2.3, 17.81], [-0.24, 9.49, 34.39], [0.09, 6.26, 34.19], [2.08, 3.44, 33.87], [2.44, 5.78, 33.46], [-1.96, 9.08, 32.72], [0.72, 8.17, 32.58], [1.7, 4.02, 31.41], [2.03, 6.43, 31.18], [4.15, 3.43, 31.1], [-0.98, 7.74, 30.87], [-2.19, 9.39, 29.25], [1.81, 3.9, 28.82], [-0.2, 9.39, 27.81], [3.79, 3.92, 27.38], [2.54, 5.62, 25.86], [5.52, 4.33, 25.52], [-0.5, 6.97, 25.32], [-0.15, 9.35, 25.14], [0.83, 5.2, 24.16], [3.47, 4.34, 23.92], [-0.94, 7.68, 22.98], [-0.59, 10.04, 22.77], [1.5, 7.07, 22.54], [1.75, 3.93, 22.21], [0.68, 5.7, 20.56], [-0.85, 7.7, 20.35], [2.67, 5.16, 19.15], [0.71, 8.63, 18.58], [-5.65, 5.75, 34.39], [2.8, 8.13, 34.19], [4.78, 5.31, 33.87], [5.15, 7.65, 33.46], [-7.36, 5.34, 32.72], [-4.68, 4.43, 32.58], [4.4, 5.89, 31.41], [-3.38, 2.69, 31.18], [6.85, 5.3, 31.1], [1.72, 9.61, 30.87], [-7.59, 5.64, 29.25], [4.51, 5.77, 28.82], [-5.6, 5.65, 27.81], [6.5, 5.79, 27.38], [5.24, 7.49, 25.86], [0.11, 0.59, 25.52], [2.2, 8.84, 25.32], [-5.56, 5.61, 25.14], [3.54, 7.07, 24.15], [6.17, 6.21, 23.91], [1.75, 9.55, 23.02], [-5.99, 6.3, 22.77], [-3.93, 3.31, 22.53], [4.45, 5.79, 22.19], [3.08, 7.29, 20.54], [1.82, 9.5, 20.52], [5.23, 7.55, 19.22], [-4.38, 3.95, 19.04], [-2.95, 7.62, 34.39], [-2.61, 4.39, 34.19], [-0.62, 1.57, 33.87], [-0.26, 3.91, 33.46], [-4.66, 7.21, 32.72], [-1.98, 6.3, 32.58], [-1.0, 2.15, 31.41], [-0.68, 4.56, 31.18], [1.45, 1.56, 31.1], [-3.69, 5.87, 30.87], [-4.89, 7.52, 29.25], [-0.9, 2.03, 28.82], [-2.9, 7.52, 27.81], [1.09, 2.04, 27.38], [-0.16, 3.75, 25.86], [2.82, 2.46, 25.52], [-3.21, 5.1, 25.32], [-2.85, 7.48, 25.14], [-1.88, 3.33, 24.14], [0.77, 2.47, 23.92], [-3.64, 5.8, 22.98], [-3.29, 8.17, 22.77], [-1.17, 5.24, 22.53], [-0.93, 2.05, 22.21], [-2.17, 3.77, 20.77], [-3.65, 5.85, 20.36], [-0.3, 3.76, 19.18], [-1.69, 5.91, 18.88]], "largest_force_eV_per_A": 0.079}, "notes_on_the_results": {"warnings": ["The crystals have begun to react or mix, and the values include that. These atoms have lost at least half of their shortest bonds to their own crystal, and are bonded to the other: 1 Nb of Nb₃S₄ (from S to B)."]}, "run_times": ["structure search with the learned potential PET-MAD and D3 (204 atoms): 1,216 s on 16 vCPUs (AMD EPYC).", "r²SCAN+rVV10 relaxation of a slab in our DFT code, 7 runs (84 to 204 atoms): 121 to 1,182 s each on 16 vCPUs (Intel Xeon).", "r²SCAN+rVV10 single point of a slab in our DFT code, 7 runs (84 to 204 atoms): 103 to 1,268 s each on 16 vCPUs (AMD EPYC, Intel Xeon)."]}